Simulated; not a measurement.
{"formula": "Mg2Si", "space_group": "Fm-3m", "property": "the elastic constants, and the bulk, shear and Young's moduli", "method": {"name": "small strains, starting from the crystal as relaxed in PBE", "program": "our DFT code", "run_in": "PBE", "as_run": ["Our DFT code strained the relaxed crystal, in PBE."], "in_general": "The cell is strained slightly along each independent direction, its atoms are relaxed, and the elastic constants are read from the stresses, in the ground state's own method and magnetic order. The moduli are Hill's means for a dense polycrystal at 0 K. They say how a perfect crystal gives at first, and nothing of when it yields or breaks. Our DFT code, VASP or ABINIT gives the forces and stresses, and our own scripts fit the constants to them. Outside our DFT code they also relax the atoms, and they correct VASP's stress for its cutoff."}, "notes": ["Our DFT code strained the relaxed crystal, in PBE."], "values": {"bulk_modulus_in_GPa": 54, "shear_modulus_in_GPa": 46, "Young's_modulus_in_GPa": 107}, "structure": {"cell": {"a": 6.364}, "sites": [["Mg", "8c", 0.25, 0.25, 0.25], ["Si", "4a", 0, 0, 0]], "relaxed_in": "PBE", "starting_structure": "a measured one from the Crystallography Open Database"}, "notes_on_the_results": {"notes": ["Elastic constants in GPa (atoms relaxed under strains of about 1%): C₁₁ = 116, C₁₂ = 23.1, C₄₄ = 45.0.", "A polycrystal, by Hill's mean: bulk modulus 54.1 GPa, shear modulus 45.6 GPa, Young's modulus 107 GPa, Poisson's ratio 0.17."]}, "run_times": {"this_calculation": ["Our DFT code, PBE relaxation in a fixed cell for the elastic constants, 2 runs (3 atoms, 16×16×16 k-mesh, 3 steps): 7 to 20 s each on 16 vCPUs (Intel Xeon)."]}}